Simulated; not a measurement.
{"series": "Wet etching of SiH₂(OH)–SiH₂OH, with 3 further water molecules", "what_changes": "the etchant", "about": "These values are gathered from the members' own records, and the series may have further members that aren't given here. A pair of members is compared in the methods that have both. The methods disagree on it if two put it in opposite orders, each by more than any stated margin, and it's otherwise too close to tell if one is within that margin. Signs are counted likewise. A percentage is null where the mean size is within the margin. Agreement between methods doesn't show that they're right.", "quantities": [{"quantity": "the free-energy barrier at 25 °C, in kJ/mol, as the largest rise from the separate reactants, their complex or an intermediate", "methods_and_checks": ["Each cluster is a free molecule, whose name gives the bond that breaks after a dash, or as atoms 1 and 2 of its SMILES, and one step's rate isn't a film's etch rate. The functionals' values are def2-TZVPD single points by PySCF 2.15.1, in SMD water unless another continuum is named, on B3LYP-D4's structures, which a learned potential proposed, and with B3LYP-D4's vibrations. Any CCSD(T) is Psi4 1.11's DLPNO, with MP2's correction to the basis limit and ωB97M-V's solvation. The separate reactants are the cluster alone, and the etchant with its waters, each at 1 mol/L but for water, which is pure. Every method's barrier is along the path whose top is the lowest found by ωB97M-V, though it may start from a minimum beside that path, and every method's highest free energy is on that same path, which needn't be the lowest by the other methods. These calculations missed their check against measurements. ωB97M-V's barriers are 13 kJ/mol (17%) off on average for molecules in water, and order 49 of 53 clearly different pairs rightly, but its differences are about as far off as the measured ones are large. Against films' etch rates it's 27 kJ/mol (30%) off for Si, Ge and their compounds, and 44 (54%) too low for metals' oxides. It orders only 24 of 35 clear pairs of films rightly, and wrongly makes nitride faster than silica in dilute HF, and Ge slower than Si in H₂O₂.", {"for": ["OH⁻"], "about": "Water's own path also runs in such a bath, so a barrier above water's doesn't mean that this etchant slows the step."}, {"for": ["H₂O₂, as an oxidant", "HO₂⁻, as an oxidant", "peracetic acid, as an oxidant"], "about": "In our oxidations by peroxides, ωB97M-V is on average 14 kJ/mol (about 12% of the barrier) above CCSD(T) at 100 highest saddles whose O–O is over 1.7 Å, by up to 49, but on average level with it at 292 shorter ones. So a barrier with a long O–O is probably too high, and its choice between two mechanisms with unlike O–O lengths is unreliable."}, {"for": ["H₂O₂, as an oxidant", "HO₂⁻, as an oxidant", "peracetic acid, as an oxidant"], "about": "The products' complex is the lowest oxidised form that was found, which may lie further steps beyond the last saddle."}], "members": [{"member": "water", "note": "Associative.", "ωB97M-V": 107.7, "PBE0-D3(BJ)": 106.7, "r²SCAN-D4": 104.5, "LC-ωPBE-D3(BJ)": 122.5, "CCSD(T)": 124.7, "ωB97M-V in C-PCM": 109.4}, {"member": "OH⁻", "note": "Associative.", "ωB97M-V": 42.8, "PBE0-D3(BJ)": 55.8, "r²SCAN-D4": 59.8, "LC-ωPBE-D3(BJ)": 61.1, "CCSD(T)": 53.6, "ωB97M-V in C-PCM": 40.6}, {"member": "HF", "note": "Associative.", "ωB97M-V": 63.5, "PBE0-D3(BJ)": 74.8, "r²SCAN-D4": 74.7, "LC-ωPBE-D3(BJ)": 86.2, "CCSD(T)": 73.8, "ωB97M-V in C-PCM": 64.0}, {"member": "F⁻", "note": "Associative.", "ωB97M-V": 62.5, "PBE0-D3(BJ)": 67.4, "r²SCAN-D4": 62.6, "LC-ωPBE-D3(BJ)": 85.5, "CCSD(T)": 73.8, "ωB97M-V in C-PCM": 52.1}, {"member": "HF₂⁻", "note": "Associative.", "ωB97M-V": 77.4, "PBE0-D3(BJ)": 75.1, "r²SCAN-D4": 69.1, "LC-ωPBE-D3(BJ)": 98.0, "CCSD(T)": 92.4, "ωB97M-V in C-PCM": 67.4}, {"member": "H₂O₂, as an oxidant", "note": "Oxidation in several steps.", "ωB97M-V": 88.5, "PBE0-D3(BJ)": 75.5, "LC-ωPBE-D3(BJ)": 110.7, "CCSD(T)": 96.9, "ωB97M-V in C-PCM": 87.9}, {"member": "HO₂⁻, as an oxidant", "note": "Oxidation in several steps.", "ωB97M-V": 32.3, "PBE0-D3(BJ)": 34.3, "r²SCAN-D4": 30.7, "LC-ωPBE-D3(BJ)": 58.0, "CCSD(T)": 27.3, "ωB97M-V in C-PCM": 32.3}, {"member": "peracetic acid, as an oxidant", "note": "Oxidation in several steps.", "ωB97M-V": 73.5, "PBE0-D3(BJ)": 60.7, "r²SCAN-D4": 47.9, "LC-ωPBE-D3(BJ)": 87.8, "ωB97M-V in C-PCM": 78.7}]}, {"quantity": "the path's highest free energy above the separate reactants at 25 °C, in kJ/mol", "methods_and_checks": ["Each cluster is a free molecule, whose name gives the bond that breaks after a dash, or as atoms 1 and 2 of its SMILES, and one step's rate isn't a film's etch rate. The functionals' values are def2-TZVPD single points by PySCF 2.15.1, in SMD water unless another continuum is named, on B3LYP-D4's structures, which a learned potential proposed, and with B3LYP-D4's vibrations. Any CCSD(T) is Psi4 1.11's DLPNO, with MP2's correction to the basis limit and ωB97M-V's solvation. The separate reactants are the cluster alone, and the etchant with its waters, each at 1 mol/L but for water, which is pure. Every method's barrier is along the path whose top is the lowest found by ωB97M-V, though it may start from a minimum beside that path, and every method's highest free energy is on that same path, which needn't be the lowest by the other methods. These calculations missed their check against measurements. ωB97M-V's barriers are 13 kJ/mol (17%) off on average for molecules in water, and order 49 of 53 clearly different pairs rightly, but its differences are about as far off as the measured ones are large. Against films' etch rates it's 27 kJ/mol (30%) off for Si, Ge and their compounds, and 44 (54%) too low for metals' oxides. It orders only 24 of 35 clear pairs of films rightly, and wrongly makes nitride faster than silica in dilute HF, and Ge slower than Si in H₂O₂.", {"for": ["OH⁻"], "about": "Water's own path also runs in such a bath, so a barrier above water's doesn't mean that this etchant slows the step."}, {"for": ["H₂O₂, as an oxidant", "HO₂⁻, as an oxidant", "peracetic acid, as an oxidant"], "about": "In our oxidations by peroxides, ωB97M-V is on average 14 kJ/mol (about 12% of the barrier) above CCSD(T) at 100 highest saddles whose O–O is over 1.7 Å, by up to 49, but on average level with it at 292 shorter ones. So a barrier with a long O–O is probably too high, and its choice between two mechanisms with unlike O–O lengths is unreliable."}, {"for": ["H₂O₂, as an oxidant", "HO₂⁻, as an oxidant", "peracetic acid, as an oxidant"], "about": "The products' complex is the lowest oxidised form that was found, which may lie further steps beyond the last saddle."}], "members": [{"member": "water", "ωB97M-V": 107.7, "PBE0-D3(BJ)": 106.7, "r²SCAN-D4": 104.5, "LC-ωPBE-D3(BJ)": 122.5, "CCSD(T)": 124.7, "ωB97M-V in C-PCM": 109.4}, {"member": "OH⁻", "ωB97M-V": 25.4, "PBE0-D3(BJ)": 33.4, "r²SCAN-D4": 32.9, "LC-ωPBE-D3(BJ)": 47.7, "CCSD(T)": 35.4, "ωB97M-V in C-PCM": 17.0}, {"member": "HF", "ωB97M-V": 63.5, "PBE0-D3(BJ)": 74.8, "r²SCAN-D4": 74.7, "LC-ωPBE-D3(BJ)": 86.2, "CCSD(T)": 73.8, "ωB97M-V in C-PCM": 64.0}, {"member": "F⁻", "ωB97M-V": 62.5, "PBE0-D3(BJ)": 67.4, "r²SCAN-D4": 62.6, "LC-ωPBE-D3(BJ)": 85.5, "CCSD(T)": 73.8, "ωB97M-V in C-PCM": 52.1}, {"member": "HF₂⁻", "ωB97M-V": 77.4, "PBE0-D3(BJ)": 75.1, "r²SCAN-D4": 69.1, "LC-ωPBE-D3(BJ)": 98.0, "CCSD(T)": 92.4, "ωB97M-V in C-PCM": 67.4}, {"member": "H₂O₂, as an oxidant", "ωB97M-V": 88.5, "PBE0-D3(BJ)": 75.5, "LC-ωPBE-D3(BJ)": 110.7, "CCSD(T)": 96.9, "ωB97M-V in C-PCM": 87.9}, {"member": "HO₂⁻, as an oxidant", "ωB97M-V": 29.9, "PBE0-D3(BJ)": 23.1, "r²SCAN-D4": 16.9, "LC-ωPBE-D3(BJ)": 57.6, "CCSD(T)": 25.5, "ωB97M-V in C-PCM": 20.8}, {"member": "peracetic acid, as an oxidant", "ωB97M-V": 73.5, "PBE0-D3(BJ)": 60.7, "r²SCAN-D4": 47.9, "LC-ωPBE-D3(BJ)": 87.8, "ωB97M-V in C-PCM": 78.7}]}, {"quantity": "the free energy of the whole reaction with the neutral reagent, between separate molecules with no explicit water at 25 °C, in kJ/mol", "methods_and_checks": ["Each cluster is a free molecule, whose name gives the bond that breaks after a dash, or as atoms 1 and 2 of its SMILES, and one step's rate isn't a film's etch rate. The functionals' values are def2-TZVPD single points by PySCF 2.15.1, in SMD water unless another continuum is named, on B3LYP-D4's structures, which a learned potential proposed, and with B3LYP-D4's vibrations. Any CCSD(T) is Psi4 1.11's DLPNO, with MP2's correction to the basis limit and ωB97M-V's solvation. The separate reactants are the cluster alone, and the etchant with its waters, each at 1 mol/L but for water, which is pure.", "Against eight measured equilibria, ωB97M-V's net reactions are 28 kJ/mol (109%) too favourable for the four in which HF replaces a borate's OH, and 6 (47%) off on average for the rest.", {"for": ["HF"], "about": "Against the NBS tables (Wagman et al., J. Phys. Chem. Ref. Data 11, Suppl. 2, 1982), ωB97M-V in SMD hydrates a lone HF 14 kJ/mol (43%) too weakly, and a water 4 kJ/mol (16%) too strongly, which by itself makes the side with HF too high."}], "members": [{"member": "water", "ωB97M-V": -128.6, "PBE0-D3(BJ)": -107.6, "r²SCAN-D4": -121.7, "LC-ωPBE-D3(BJ)": -114.0, "CCSD(T)": -124.3, "ωB97M-V in C-PCM": -132.5}, {"member": "HF", "ωB97M-V": -162.4, "PBE0-D3(BJ)": -139.7, "r²SCAN-D4": -157.0, "LC-ωPBE-D3(BJ)": -146.8, "CCSD(T)": -158.5, "ωB97M-V in C-PCM": -163.9}, {"member": "H₂O₂, as an oxidant", "ωB97M-V": -570.7, "PBE0-D3(BJ)": -543.8, "r²SCAN-D4": -560.0, "LC-ωPBE-D3(BJ)": -557.8, "CCSD(T)": -580.9, "ωB97M-V in C-PCM": -573.0}, {"member": "peracetic acid, as an oxidant", "ωB97M-V": -574.1, "PBE0-D3(BJ)": -544.8, "r²SCAN-D4": -553.9, "LC-ωPBE-D3(BJ)": -562.2, "CCSD(T)": -581.5, "ωB97M-V in C-PCM": -574.4}], "agreement": {"margin": 4.0, "all methods": {"on_each_member's_sign": {"agree": 4, "disagree": 0}, "on_each_pair's_order": {"agree": 5, "disagree": 1}}, "PBE0-D3(BJ) against ωB97M-V": {"on_each_member's_sign": {"agree": 4, "disagree": 0}, "on_each_pair's_order": {"agree": 5, "disagree": 0, "too_close_to_tell": 1}, "mean_difference": 25.0, "mean_absolute_difference_as_percent_of_the_mean_size": 7.0, "mean_absolute_difference_in_changes_between_members_as_percent_of_their_mean_size": 1.7}, "r²SCAN-D4 against ωB97M-V": {"on_each_member's_sign": {"agree": 4, "disagree": 0}, "on_each_pair's_order": {"agree": 5, "disagree": 0, "too_close_to_tell": 1}, "mean_difference": 10.8, "mean_absolute_difference_as_percent_of_the_mean_size": 3.0, "mean_absolute_difference_in_changes_between_members_as_percent_of_their_mean_size": 2.8}, "LC-ωPBE-D3(BJ) against ωB97M-V": {"on_each_member's_sign": {"agree": 4, "disagree": 0}, "on_each_pair's_order": {"agree": 5, "disagree": 0, "too_close_to_tell": 1}, "mean_difference": 13.8, "mean_absolute_difference_as_percent_of_the_mean_size": 3.8, "mean_absolute_difference_in_changes_between_members_as_percent_of_their_mean_size": 0.7}, "CCSD(T) against ωB97M-V": {"on_each_member's_sign": {"agree": 4, "disagree": 0}, "on_each_pair's_order": {"agree": 5, "disagree": 0, "too_close_to_tell": 1}, "mean_difference": -2.35, "mean_absolute_difference_as_percent_of_the_mean_size": 1.8, "mean_absolute_difference_in_changes_between_members_as_percent_of_their_mean_size": 3.1}, "ωB97M-V in C-PCM against ωB97M-V": {"on_each_member's_sign": {"agree": 4, "disagree": 0}, "on_each_pair's_order": {"agree": 5, "disagree": 0, "too_close_to_tell": 1}, "mean_difference": -2.0, "mean_absolute_difference_as_percent_of_the_mean_size": 0.6, "mean_absolute_difference_in_changes_between_members_as_percent_of_their_mean_size": 0.7}}}]}